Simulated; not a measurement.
{"formula": "NbMnRh2", "space_group": "P4/mmm", "property": "magnetic moments under pressure", "method": {"name": "r²SCAN, from cells of slightly less and more volume with the shape and atoms relaxed, at 0 K", "program": "dft", "known_error": "In our tests of r²SCAN on three strongly magnetic metals, the net moment's fall with pressure was within 12% of the measured one in two of them, but three times too small in YFe₂, and in 29 crystals whose d ln m/d ln V was 1 or more, another meta-GGA found no magnetic order in half, and typically differed by a factor of two in the rest."}, "notes": ["The remaining notes are on the crystal's structure and ground state.", "r²SCAN can give a metal moments that are too large, or that the real one lacks, and can choose the wrong order."], "values": {"log_moment_slope_with_log_volume": 0.73, "hydrostatic_bulk_modulus_GPa": 207}, "structure": {"cell": {"a": 4.068, "c": 3.576}, "sites": [["Nb", "1a", 0, 0, 0], ["Mn", "1c", 0.5, 0.5, 0], ["Rh", "2e", 0, 0.5, 0.5]], "relaxed_in": "r²SCAN", "starting_structure": "a calculated one from the Alexandria database"}, "ground_state": {"method": "r²SCAN", "program": "dft", "energy_above_hull_meV_per_atom": 0, "magnetic_order": "ferromagnetic"}, "notes_on_the_results": {"notes": ["With 2% less and more volume (steps of 0.02 in ln V), and the shape and atoms relaxed, in the same magnetic order, the pressure changes by +4.33 and −3.96 GPa, which is a bulk modulus of 207 GPa. Each 1% of volume changes a by 0.42% and c by 0.17%.", "The integral of the spin density's size, which is 1.25 μB per atom, changes by −1.48% when squeezed and by +1.45% when stretched, so d ln m/d ln V is 0.73. The net moment changes by −0.016 and +0.014 μB per formula unit."]}, "run_times": {"this_property": ["r²SCAN relaxation in a fixed cell, 5 runs (4 atoms, 3,328 k-points, spin-polarised, 1 step): 7 to 19 s each on 16 vCPUs, summing to 50 s."]}}